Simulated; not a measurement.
{"step": "CH3Cl* → CH3* + Cl*", "face": "IrSi(011)", "about": "Part of a network of reactions for the thermal atomic layer deposition of IrSi on itself. The slab was cut from the crystal at rev-vdW-DF2's lattice (a = 5.556, b = 3.295, c = 6.265 Å), and is 7.4 Å thick, with its lowest 50% of atoms held and Si outermost. In rev-vdW-DF2 it had the lowest surface energy, by only 1 to 3%, of 38 endings of 9 low-index faces that aren't polar, each in its smallest cell, at chemical potentials midway between those of the film's equilibria with its two neighbouring solids. In rev-vdW-DF2's tests of this slab with Cl, CO and an adatom, a finer k-mesh than the energies' moved an energy of adsorption by up to 0.03 eV (1.6%), and more held layers by 0.07 eV (4.1%), where the percentages are of those energies' mean size.", "method": "Plane-wave PAW DFT in our DFT code. rev-vdW-DF2 made the structures and vibrations, from starts that learned potentials proposed, and r²SCAN+rVV10, optB88-vdW and RPBE are single points on those structures. optB88-vdW is close kin to rev-vdW-DF2, so their agreement shows little, and RPBE has no dispersion, so it binds large fragments too weakly. A star marks what is adsorbed. Each fragment is alone in its cell on a clean face, where a film that grows is crowded and rough. Energies are electronic, with no zero-point energy unless they say so. The slab is Ir48Si48, with its lowest 48 atoms held, in a cell of 1.57 nm² by 25 Å, with a dipole correction. Its k-mesh is 2×2 shifted for structures and 2×2 shifted for energies, which are extrapolated from a Gaussian smearing of 0.2 eV. Each energy had a search for lower electronic states. rev-vdW-DF2's also tested for a magnet, and the other methods have spin only where it found one. Wavenumbers are with the slab held still, so by the reduced mass the stretch of a bond to one of its atoms is too low, by up to about half where that atom is much the lighter. Reactants and products are each at their lowest found, and apart, from runs that aren't among those timed here. Free molecules and solids were relaxed in rev-vdW-DF2 too, in cells and meshes of their own, and each method has one cutoff for them and the slab. Atoms count as bonded within 1.22 times the sum of their covalent radii plus 0.1 Å, and hollows of different stacking aren't told apart.", "search": "The learned potential PET-MAD began 18 scans and 40 guesses with the bonds half made, and refined the lowest, which it also tried at 24 other places. Another learned potential climbed from 32 copies of the lowest tops. DFT tried 3 of the lowest paths, and a lower one may exist. Moves between sites and conformers are taken to be faster than the step. One calculator jumped between all these structures, which is the likely cause of any warning on its trajectory's energy.", "known_errors": ["Against 15 barriers of small molecules on Ru, Rh, Ir and NiAl, derived from measurements (three are those of functionals that match molecular beams, one of them RPBE), the mean absolute error was 0.41 eV (46% of the mean size) in rev-vdW-DF2, 0.50 (55%) in r²SCAN+rVV10, 0.35 (39%) in optB88-vdW and 0.16 (18%) in RPBE. On average rev-vdW-DF2 put the 7 from the gas 0.56 eV (77%) too low, the 5 splittings on the surface 0.29 eV (31%) too low and the 3 recombinations 0.28 eV (22%) too high. In rev-vdW-DF2, 29 differences between them of over 0.2 eV (0.87 on average) were 58% off, and 86% had the right sign. So rev-vdW-DF2 missed our pass mark (0.2 eV and 25%, with differences under 50% off and 85% right in sign). RPBE met it. Trends between faces are barely tested. No measured case had a halogen, a precursor or a large ligand, or was on Mo or a silicide.", "A random 162 steps were searched again on PET-MAD alone, about three times as hard and from another seed. In rev-vdW-DF2 its top was over 0.1 eV lower (about 14% of a typical barrier) in 24, and that much higher in 11. Only 10 of the lower ones were converged saddles that lead to the products, and those were at most 0.5 eV lower.", "As a test of the program alone, VASP made r²SCAN+rVV10 single points on the same structures for 1099 steps of smaller fragments without spin. Its barriers differed from our DFT code's by a mean 0.004 eV (0.6% of their mean size), and by at most 0.03."], "outcome": "The top is a saddle that was converged on DFT's forces, with a negative curvature along its mode. DFT relaxations from its two sides gave the structures before and after it. Those could stop at 0.05 eV/Å, so either may be a shelf and no true minimum.", "top_above_the_reactants_eV": {"rev-vdW-DF2": 0.69, "r²SCAN+rVV10": 0.73, "optB88-vdW": 0.67, "RPBE": 0.86, "range": "0.19 eV, 26% of their mean size (0.06 eV without RPBE)"}, "top_above_the_free_molecule_eV": {"rev-vdW-DF2": 0.21, "r²SCAN+rVV10": 0.13, "optB88-vdW": 0.18, "RPBE": 0.92, "range": "0.79 eV, 219% of their mean size (0.08 eV without RPBE)", "signs": "agree"}, "reaction_energy_eV": {"rev-vdW-DF2": -1.98, "r²SCAN+rVV10": -2.24, "optB88-vdW": -1.98, "RPBE": -2.02, "range": "0.26 eV, 13% of their mean size (0.26 eV without RPBE)", "signs": "agree"}, "rates": {"about": "By transition-state theory, at kT/h over the highest in free energy of the top and the two sides, with no tunnelling, diffusion or count of equivalent paths. Where two fragments meet, a constant is per site, and is to be multiplied by both coverages. The adsorbate's atoms vibrate harmonically on a rigid slab, with imaginary modes and those under 50 cm⁻¹ raised to that, which understates the entropy of what is loosely bound.", "°C": [200, 300, 400], "forward": {"rev-vdW-DF2_zero_point_change_to_the_top_eV": -0.08, "rev-vdW-DF2_prefactor_over_the_top_at_300_°C_per_s": "1.3e+12", "log10_rate_constant_per_s": {"rev-vdW-DF2": [5.5, 6.7, 7.6], "r²SCAN+rVV10": [5.1, 6.3, 7.3], "optB88-vdW": [5.8, 6.9, 7.7], "RPBE": [3.7, 5.2, 6.3], "range": [2.1, 1.7, 1.4], "range_without_RPBE": [0.7, 0.6, 0.4]}}, "backward": {"rev-vdW-DF2_zero_point_change_to_the_top_eV": -0.04, "rev-vdW-DF2_prefactor_over_the_top_at_300_°C_per_s": "8.8e+12", "log10_rate_constant_per_s": {"rev-vdW-DF2": [-15.2, -10.2, -6.7], "r²SCAN+rVV10": [-18.4, -12.9, -9.0], "optB88-vdW": [-15.0, -10.0, -6.6], "RPBE": [-17.4, -12.1, -8.3], "range": [3.4, 2.9, 2.4], "range_without_RPBE": [3.4, 2.9, 2.4]}}, "from_the_gas": {"about": "Of an ideal gas that is trapped at every collision, and then either leaves or takes this step, on 15 sites a nm².", "collisions_per_site_and_s_at_10_Pa": [11000.0, 10000.0, 9500.0], "log10_chance_per_collision": {"rev-vdW-DF2": [-4.8, -4.3, -3.9], "r²SCAN+rVV10": [-4.0, -3.6, -3.3], "optB88-vdW": [-4.4, -4.0, -3.7], "RPBE": [-12.3, -10.5, -9.2], "range": [8.3, 6.9, 5.9], "range_without_RPBE": [0.8, 0.7, 0.6]}}}, "in_rev-vdW-DF2": {"apart": {"CH3Cl*": "Cl to 1 Si", "CH3*": "C to 1 Si", "Cl*": "Cl to 1 Si"}, "along_the_path": {"before": {"eV_against_the_top_on_the_structures_mesh": -0.68, "parting_C1–Cl5_Å": 1.81, "bonded": "Cl to 1 Si"}, "top": {"eV_against_the_top_on_the_structures_mesh": 0.0, "parting_C1–Cl5_Å": 2.36, "bonded": "Cl to 1 Si"}, "after": {"eV_against_the_top_on_the_structures_mesh": -1.64, "parting_C1–Cl5_Å": 3.77, "bonded": "C to 1 Ir; Cl to 1 Si"}}, "at_the_top": {"bonds_to_the_slab_Å": {"Cl5–Si(s)": [2.23]}, "own_bonds_Å": {"C1–H2": 1.09, "C1–H3": 1.09, "C1–H4": 1.09}, "bader_charge_e": -0.34, "bader_charges_e": {"C1": -0.07, "H2": 0.1, "H3": 0.11, "H4": 0.07, "Cl5": -0.55}, "work_function_eV": {"clean": 4.95, "with_it": 4.75}, "largest_move_of_a_slab_atom_Å": 0.13, "wavenumbers_cm-1": "359i 59 88 90 150 202 231 648 752 923 1336 1367 2971 3156 3190", "structure_Å": "C1 0.00 0.00 2.05; H2 0.19 0.96 1.58; H3 -0.38 -0.84 1.47; H4 0.45 -0.20 3.03; Cl5 -2.24 0.70 2.33; Si(s) -2.56 0.81 0.13"}}, "notes": ["No barrier was sought between the gas and its adsorbed state."], "run_times": ["a search for a fragment's poses with the learned potential PET-MAD (101 atoms): 164 s on 16 vCPUs (AMD EPYC).", "a search for a step's saddles with the learned potential PET-MAD (101 atoms): 1,347 s on 16 vCPUs (AMD EPYC).", "rev-vdW-DF2 search for a saddle and its ends in our DFT code, with the learned potential PET-MAD choosing the steps (101 atoms): 1,479 s on 16 vCPUs (AMD EPYC).", "rev-vdW-DF2 relaxation of a slab in our DFT code (96 atoms): 55 s on 16 vCPUs (AMD EPYC).", "rev-vdW-DF2 single point on a slab in our DFT code, with a search for lower electronic states, 3 runs (96 to 101 atoms): 29 to 1,218 s each on 16 vCPUs (AMD EPYC, Intel Xeon).", "r²SCAN+rVV10 single point on a slab in our DFT code, with a search for lower electronic states, 2 runs (96 to 101 atoms): 116 to 136 s each on 16 vCPUs (AMD EPYC).", "optB88-vdW single point on a slab in our DFT code, with a search for lower electronic states, 2 runs (96 to 101 atoms): 31 to 61 s each on 16 vCPUs (AMD EPYC, Intel Xeon).", "RPBE single point on a slab in our DFT code, with a search for lower electronic states, 2 runs (96 to 101 atoms): 21 to 40 s each on 16 vCPUs (AMD EPYC, Intel Xeon).", "searches for saddles and their ends with a learned potential, and not DFT (101 atoms): 42 s on one shared H100.", "rev-vdW-DF2 force constants of an adsorbate by finite differences in our DFT code (101 atoms): 1,905 s on 16 vCPUs (Intel Xeon)."]}